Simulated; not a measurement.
{"material": "amorphous Ga₆₆Zn₁₈In₈Sn₈ oxide", "family": "amorphous oxide semiconductors", "design": {"base": "Ga", "second": "Zn", "second_percent": 18, "third": "In", "third_percent": 8, "fourth": "Sn", "fourth_percent": 8}, "nominal_atomic_percent": {"Ga": 26.94, "In": 3.27, "O": 59.18, "Sn": 3.27, "Zn": 7.35}, "method": "One cell of this glass, which learned potentials quenched from the melt and DFT then relaxed. One cell's values scatter about the glass's. Springs kept the hot anions from pairing. So fast a quench leaves more disorder than a real glass has, and the composition may really crystallise or unmix. VASP then calculated the cells in r²SCAN+rVV10 at one k-point, without spin. A cell counts as relaxed if no force is over 0.15 eV/Å. A learned potential proposes how the ions follow a strain or a field, and directions in which it slides are pinned. That can leave one cell's modulus a fifth too high. The moduli are Voigt's averages, an upper bound. Neighbours are counted within 1.32 times the cation's usual distance to its three nearest anions, and their means are over the cations. The mean bond length averages each kind of bond's median. The formation energy is from the elements' crystals and molecules, whose runs had their own cutoff and k-meshes, with no correction. The electrons' responses are plain r²SCAN's. The spectrum is of independent electrons on a finer mesh, with the empty bands raised by HSE06's shift. Tauc's line is fitted where α is 30,000 to 200,000 per cm, and no gap is given where it ends well below the cells' lowest transitions. The index is at 633 nm, from ε∞ in a finite field, with that spectrum's dispersion.", "check_against_measurements": {"summary": "Against measurements on dense films and bulk glasses of oxides and oxynitrides, this method's mean error, and its root-mean-square error in a change, were: density 1% low and 5% (45 cases); Young's modulus 18% low and 21% (29 cases); index 1% high and 3% (34 cases); dielectric constant κ 3% low and 37% (76 cases); Tauc gap 13% low and 23% (31 cases, and 1 with no value). Over amorphous materials of all sorts, they were 1% high and 2% for 50 bond lengths, and 1% high and 13% for 53 coordination numbers. No formation energy or thermal conductivity was compared.", "properties": {"density": {"bar": "met", "least_change_taken_as_resolved": "12%"}, "Young's modulus": {"bar": "missed, with an error in a change of 21% (23% among films), against a bar of 11% and 64% for predicting no change", "least_change_taken_as_resolved": "26%"}, "refractive index": {"bar": "missed, with an error in a change of 4.1% among films, against a bar of 3.5% and 19% for predicting no change", "least_change_taken_as_resolved": "7%"}, "dielectric constant κ": {"bar": "missed, with an error in a change of 37% (45% among films), against a bar of 15% and 90% for predicting no change", "least_change_taken_as_resolved": "57%"}, "mean bond length": {"bar": "missed, with an error in a change of 2.7% among films, against a bar of 2% and 22% for predicting no change", "least_change_taken_as_resolved": "4%"}, "mean coordination number": {"bar": "missed, with an error in a change of 13% (15% among films), against a bar of 10% and 69% for predicting no change", "least_change_taken_as_resolved": "17%"}}}, "atoms_in_the_cell": {"Ga": 27, "In": 3, "O": 59, "Sn": 3, "Zn": 8}, "density_g_per_cm3": 5.46, "youngs_modulus_gpa": 106.062, "mean_coordination": 4.634, "mean_bond_length_angstrom": 1.933, "formation_energy_ev_per_atom": -1.898, "bulk_modulus_gpa": 92.291, "shear_modulus_gpa": 40.529, "failures": [], "structure_from_the_learned_potential": {"cubic_cell_side_angstrom": 10.769, "positions_angstrom": {"Ga": [[9.676, 5.605, 0.461], [5.58, 5.84, 3.937], [4.633, 9.848, 6.992], [3.173, 0.235, 4.391], [8.158, 10.192, 5.781], [8.114, 10.291, 1.896], [1.824, 4.736, 8.042], [7.994, 6.621, 5.996], [1.566, 9.977, 7.016], [9.023, 3.348, 5.773], [1.385, 3.526, 10.395], [7.172, 1.844, 0.171], [7.206, 6.362, 8.887], [5.073, 3.213, 2.429], [8.288, 7.11, 3.051], [2.036, 1.903, 2.136], [8.423, 9.02, 8.534], [9.925, 1.324, 3.843], [0.744, 9.857, 9.564], [6.89, 1.593, 3.912], [1.982, 6.414, 0.712], [4.652, 6.46, 6.59], [0.246, 5.914, 5.401], [4.289, 3.169, 5.665], [1.356, 2.773, 5.315], [10.733, 7.636, 7.906], [2.769, 7.58, 3.621]], "In": [[4.795, 4.009, 9.075], [6.695, 1.621, 7.669], [5.774, 9.715, 10.04]], "O": [[8.746, 5.521, 9.58], [2.641, 6.191, 2.422], [9.753, 7.216, 4.419], [9.336, 5.121, 5.966], [10.661, 4.101, 0.768], [5.466, 2.704, 4.19], [3.04, 1.99, 4.916], [8.809, 2.252, 10.227], [0.205, 6.891, 0.675], [1.103, 4.491, 4.617], [8.605, 10.569, 7.581], [5.387, 5.024, 2.326], [3.606, 5.644, 7.962], [6.794, 10.575, 3.194], [2.376, 3.347, 6.848], [9.597, 10.387, 4.58], [3.969, 8.795, 2.849], [8.519, 2.562, 4.155], [1.6, 7.298, 5.016], [6.075, 2.35, 9.587], [8.782, 7.426, 7.519], [7.351, 5.969, 4.389], [4.376, 8.111, 7.497], [2.066, 5.278, 10.059], [1.064, 9.951, 0.536], [7.331, 10.698, 0.259], [3.067, 2.977, 9.538], [0.819, 1.999, 3.527], [4.052, 10.418, 10.69], [4.264, 4.948, 5.076], [3.029, 0.414, 2.548], [6.489, 6.115, 7.128], [7.062, 0.89, 5.672], [0.778, 0.469, 8.325], [7.27, 8.615, 5.378], [9.342, 0.885, 2.113], [3.243, 3.298, 2.229], [6.477, 7.628, 2.595], [4.675, 7.307, 4.787], [0.729, 6.086, 7.287], [1.683, 8.616, 8.46], [1.706, 10.201, 5.148], [10.761, 8.973, 6.577], [0.447, 3.53, 8.737], [1.332, 8.737, 2.808], [3.164, 0.113, 7.353], [6.517, 2.256, 1.851], [8.475, 2.76, 7.464], [8.312, 5.92, 1.627], [5.209, 3.019, 7.202], [5.889, 5.585, 9.983], [1.22, 1.9, 0.533], [10.49, 2.107, 5.886], [3.066, 7.806, 0.142], [7.091, 8.181, 9.5], [4.667, 10.169, 5.139], [10.034, 8.729, 9.392], [8.982, 8.721, 2.217], [5.951, 10.46, 8.087]], "Sn": [[5.767, 8.93, 3.938], [2.923, 9.557, 1.269], [0.233, 8.857, 4.551]], "Zn": [[3.241, 7.459, 8.978], [2.629, 4.644, 3.496], [6.469, 5.931, 1.025], [9.963, 1.378, 7.71], [10.061, 2.209, 0.898], [2.636, 1.752, 8.189], [10.673, 8.618, 1.385], [9.284, 3.75, 9.03]]}}, "structure_relaxed_by_dft": {"cubic_cell_side_angstrom": 10.719, "positions_angstrom": {"Ga": [[9.718, 5.524, 0.49], [5.571, 5.64, 4.031], [4.694, 9.767, 6.914], [3.173, 0.231, 4.414], [8.095, 10.166, 5.725], [8.087, 10.206, 1.878], [1.802, 4.761, 8.049], [7.961, 6.658, 6.013], [1.559, 9.951, 6.98], [8.933, 3.412, 5.711], [1.511, 3.353, 10.322], [7.124, 1.916, 0.244], [7.25, 6.376, 8.928], [4.822, 3.234, 2.398], [8.318, 7.064, 3.04], [2.011, 1.698, 2.017], [8.357, 9.089, 8.554], [9.849, 1.358, 3.866], [0.78, 9.964, 9.552], [6.781, 1.623, 3.808], [2.064, 6.352, 0.636], [4.708, 6.378, 6.629], [0.244, 5.947, 5.448], [4.22, 3.14, 5.664], [1.339, 2.847, 5.23], [10.672, 7.679, 7.967], [2.807, 7.334, 3.61]], "In": [[4.789, 4.014, 9.125], [6.678, 1.589, 7.631], [5.75, 9.696, 10.052]], "O": [[8.833, 5.56, 9.553], [2.468, 5.982, 2.394], [9.725, 7.197, 4.43], [9.271, 5.163, 6.051], [0.15, 4.132, 1.083], [5.331, 2.728, 4.151], [2.968, 1.992, 4.872], [8.723, 2.609, 10.425], [0.283, 6.849, 0.473], [0.892, 4.504, 4.517], [8.558, 10.609, 7.525], [5.305, 5.019, 2.35], [3.63, 5.611, 8.016], [6.739, 10.496, 3.15], [2.318, 3.426, 6.781], [9.554, 10.343, 4.558], [3.99, 8.569, 2.762], [8.412, 2.622, 4.103], [1.631, 7.265, 5.037], [6.108, 2.375, 9.531], [8.736, 7.483, 7.56], [7.337, 5.983, 4.376], [4.397, 8.051, 7.435], [2.154, 5.121, 10.02], [1.133, 9.881, 0.574], [7.362, 10.713, 0.222], [3.161, 2.81, 9.551], [0.767, 2.085, 3.361], [4.033, 10.399, 10.691], [4.538, 4.919, 5.402], [3.066, 0.322, 2.564], [6.533, 6.07, 7.189], [6.983, 0.918, 5.6], [0.81, 0.531, 8.231], [7.211, 8.563, 5.371], [9.239, 0.908, 2.141], [3.03, 3.233, 1.995], [6.582, 7.669, 2.431], [4.667, 7.21, 4.71], [0.727, 6.119, 7.328], [1.682, 8.636, 8.476], [1.643, 10.229, 5.1], [0.007, 8.922, 6.541], [0.437, 3.536, 8.768], [1.364, 8.594, 2.781], [3.209, 0.077, 7.234], [6.318, 2.241, 1.874], [8.435, 2.772, 7.419], [8.365, 5.808, 1.675], [4.931, 2.707, 7.278], [5.95, 5.543, 10.017], [1.113, 1.738, 0.429], [10.409, 2.134, 5.756], [3.181, 7.72, 0.111], [7.075, 8.18, 9.556], [4.666, 10.063, 5.059], [9.98, 8.865, 9.416], [9.04, 8.683, 2.223], [5.971, 10.369, 8.075]], "Sn": [[5.743, 8.807, 3.85], [2.955, 9.417, 1.286], [0.27, 8.822, 4.503]], "Zn": [[3.248, 7.463, 8.897], [1.353, 4.412, 2.659], [6.458, 5.979, 1.117], [9.967, 1.4, 7.575], [10.026, 2.241, 1.003], [2.978, 1.793, 7.991], [10.665, 8.518, 1.301], [9.219, 3.779, 8.932]]}}, "run_times": ["melt and quench on the learned potential PET-MAD-S 1.6 (with VASP's single points, to correct its pressure), 6 runs (98 to 101 atoms): 1,673 to 4,558 s each on 16 vCPUs (AMD EPYC, Intel Xeon).", "r²SCAN+rVV10 relaxation in VASP, 6 runs (98 to 101 atoms): 876 to 7,491 s each on 16 vCPUs (AMD EPYC, Intel Xeon).", "r²SCAN response to a field in VASP, 4 runs (98 to 101 atoms): 1,137 to 3,392 s each on 16 vCPUs (AMD EPYC, Intel Xeon).", "r²SCAN+rVV10 force constants in VASP, 4 runs (98 to 101 atoms): 1,039 to 2,305 s each on 16 vCPUs (AMD EPYC).", "r²SCAN+rVV10 elastic constants in VASP, 6 runs (98 to 101 atoms): 1,922 to 3,908 s each on 16 vCPUs (AMD EPYC, Intel Xeon).", "HSE06 levels in VASP, 4 runs (98 to 101 atoms): 262 to 760 s each on 16 vCPUs (AMD EPYC, Intel Xeon).", "r²SCAN optical spectrum in VASP, 4 runs (98 to 101 atoms): 1,397 to 2,229 s each on 16 vCPUs (AMD EPYC, Intel Xeon)."]}